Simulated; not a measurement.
{"film": "hydrogenated amorphous silicon carbonitride (SiCN:H) with 21% H", "gas": "H₂", "method": "Plane-wave PAW DFT in VASP 6.6.1, at Γ, in fixed periodic cells with one neutral molecule or atom of the gas. The learned potential PET-MAD-S 1.6, with D3, proposed the sites and paths, and chose the optimiser's steps. Any structure here was then relaxed on r²SCAN+rVV10's own forces, with a cutoff of 400 eV and VASP's standard PAW datasets for most non-metals. Those settings also gave the vibrations, and leave multiple bonds such as N₂'s about 1% too long. Energies are single points at those structures, with more accurate datasets and a cutoff of 600 eV, in r²SCAN+rVV10, rev-vdW-DF2, PBE0-D3(BJ) and r²SCAN. The last lacks long-range dispersion, and any of them may prefer another site or path than the first's. Spin is assumed to be absent. Energies have no zero-point or thermal term, unless they say so.", "cells": "The film is modelled by 5 periodic cells, with no surface, which were chosen from 12 for a low energy and a wide gap. Each was built from chosen groups, with no dangling bond, by Wooten, Winer and Weaire's bond switching on our own rough springs, at a chosen 2.35 g/cm³, so its chemistry is assumed, and a deposited film has more defects. The learned potential PET-MAD-S 1.6 then relaxed each, with or without a brief anneal, and kept whichever of 60 or more local disturbances lowered it, and r²SCAN+rVV10 relaxed it to zero stress. Relaxing them broke a few bonds in four of the five, so their gaps may be those of defects. This case tried 5 of them, with their atoms relaxed again in VASP.", "check_against_measurements": "This case has no verdict of its own. r²SCAN+rVV10's medians, with zero-point energy, were compared with measurements by marks that were set beforehand. For He, Ne, H₂, O₂, Ar and N₂ in plain, melt-quenched amorphous SiO₂ they're 0.07 eV from silica glass's heats of solution on average, and five bind too strongly. That passes the mark of 0.1 eV, but is 64% of their mean size, so it shows little more than that they're small. SiO₂ of ordinary density that was built by bond switching does the same.", "known_errors": "These are in r²SCAN+rVV10, with percentages of the values' mean size. A case's cells scatter by 0.12 eV (33%) on average, as a standard deviation, so a median of five is itself rough. In cells of 22 films, nearly all of light elements, eight k-points, relaxing at the final settings, or single points in a second code (our DFT code) each moved the value by at most 0.006 eV (under 2%) on average, as did eight copies of the cell with one molecule, in the learned potential. A harder search from another seed found a site more than 0.05 eV lower in 1 of 30 cells, by 0.38 eV (57% of that one).", "film_alone": {"atoms_in_a_cell": {"Si": 46, "N": 32, "C": 26, "H": 28}, "density_g_per_cm3": 2.45, "median_gap_at_Γ_eV": {"r²SCAN+rVV10": 1.91, "rev-vdW-DF2": 1.65, "PBE0-D3(BJ)": 3.42, "r²SCAN": 1.92}}, "definitions": "A cell's energy of solution is that of moving one molecule or atom from the vacuum to the lowest site found in that cell, and is negative where it binds. The gas has to stay whole, with no new covalent bond, though it may bind to a metal's ion, and H₂O, NH₃, HF and H₂ to any cation. The potential relaxed it from dozens of starts in each cell, and r²SCAN+rVV10 from the lowest few of those. A real film also has rare sites that cells so small lack, which could hold the first of a gas more tightly. The gas's vibrations are harmonic, with the film held. One whose force constant is negative or under 0.05 eV/Å² is listed as soft, and is raised to that wherever it's used. The film's strain energy is that of its atoms as they stand, with the gas taken away, minus the relaxed film's. Two of the film's atoms count as bonded up to 0.33 Å beyond their covalent radii's sum, but not a metal to a metal, Si or Ge, nor two cations that only share an edge. A bond is listed as broken or made only if their distance also changes by more than 0.5 Å.", "cells_with_a_value": 5, "doubts": ["Some of these results are doubtful; see the notes after them."], "free_gas_in_r²SCAN+rVV10": {"bonds_Å": [0.742], "wavenumbers_per_cm": [4400]}, "median_energy_of_solution_eV": {"r²SCAN+rVV10": -0.15, "rev-vdW-DF2": -0.17, "PBE0-D3(BJ)": -0.17, "r²SCAN": -0.05}, "methods_with_dispersion_agree": {"on_the_sign": true, "spread_eV": 0.02, "as_a_percent_of_r²SCAN+rVV10's": 13}, "r²SCAN+rVV10's_median_with_the_gas's_zero-point_energy_eV": -0.09, "by_cell": {"cell 1": {"energy_above_the_free_gas_eV": {"r²SCAN+rVV10": -0.14, "rev-vdW-DF2": -0.12, "PBE0-D3(BJ)": -0.17, "r²SCAN": -0.02}, "r²SCAN+rVV10": {"zero-point_energy_above_the_free_gas's_eV": 0.09, "gas's_wavenumbers_per_cm": [180, 270, 330, 370, 410, 4300], "gas's_bonds_Å": [0.749], "nearest_contacts_Å": "H···H 2.15, H···H 2.35, H···H 2.38, H···H 2.54, H···H 2.54, H···H 2.63", "gas's_Bader_charge": -0.01, "from_its_centre_to_the_untouched_film's_nearest_atom_Å": 2.15, "film's_largest_move_Å": "H 0.06", "film's_strain_energy_eV": 0.0, "film's_bonds_changed": "none", "gas's_atoms_from_its_centre_Å": "H 0.05 -0.37 0.06; H -0.05 0.37 -0.06", "film's_atoms_within_4_Å_of_that_centre": "H -1.19 0.34 1.77; H 2.11 0.10 -1.04; H -1.63 -1.00 -1.46; H -2.47 -0.65 0.18; H 1.98 -0.47 1.84; H 1.12 2.13 1.35; H -2.56 0.68 -1.28; N -1.37 -1.68 -2.18; N -1.92 0.08 2.41; N -1.10 -2.78 0.84; N 0.29 2.62 1.66; H 2.36 1.94 -0.92; C 2.86 -0.65 -1.25; C 1.37 -2.93 -0.74; Si 2.80 -1.97 0.04; Si -2.70 -2.06 0.48; C 2.65 -1.34 1.74; C -0.73 1.08 -3.23; Si 0.40 2.51 -2.49; Si -0.42 -0.86 -3.47; Si 2.04 -1.96 -2.23; N -0.46 3.53 -1.17; Si -0.07 -3.78 -0.11; C 2.19 2.48 -1.86; Si -0.51 3.73 0.56; Si -2.55 1.32 -2.64"}}, "cell 2": {"energy_above_the_free_gas_eV": {"r²SCAN+rVV10": -0.09, "rev-vdW-DF2": -0.1, "PBE0-D3(BJ)": -0.14, "r²SCAN": 0.01}, "r²SCAN+rVV10": {"zero-point_energy_above_the_free_gas's_eV": 0.08, "gas's_wavenumbers_per_cm": [120, 230, 300, 300, 370, 4310], "gas's_bonds_Å": [0.748], "nearest_contacts_Å": "H···H 2.17, H···H 2.29, H···H 2.33, H···H 2.47, H···N 2.62, H···H 2.79", "gas's_Bader_charge": -0.01, "from_its_centre_to_the_untouched_film's_nearest_atom_Å": 2.34, "film's_largest_move_Å": "H 0.05", "film's_strain_energy_eV": 0.0, "film's_bonds_changed": "none", "gas's_atoms_from_its_centre_Å": "H 0.17 -0.09 -0.32; H -0.17 0.09 0.32", "film's_atoms_within_4_Å_of_that_centre": "H 1.99 -1.04 0.70; H -2.34 -0.58 -0.66; H -1.18 1.36 1.77; H -0.43 -0.85 -2.44; H 1.08 2.47 1.09; H -0.29 -2.91 0.39; N 0.40 -0.48 -2.90; H 0.09 3.03 -0.22; H 0.89 -2.53 -1.84; N -2.81 -0.59 -1.57; Si 0.38 1.18 -3.17; C 0.39 3.28 0.81; C 3.03 -1.36 0.88; N -1.26 1.68 -2.73; Si -1.00 2.82 1.99; H 3.21 -0.45 -1.58; Si -2.85 0.99 -2.33"}}, "cell 3": {"energy_above_the_free_gas_eV": {"r²SCAN+rVV10": -0.15, "rev-vdW-DF2": -0.17, "PBE0-D3(BJ)": -0.17, "r²SCAN": -0.05}, "r²SCAN+rVV10": {"zero-point_energy_above_the_free_gas's_eV": 0.05, "gas's_wavenumbers_per_cm": ["soft", 120, 150, 210, 270, 4330], "gas's_bonds_Å": [0.748], "nearest_contacts_Å": "H···H 2.38, H···H 2.53, H···H 2.72, H···H 2.76, H···H 2.89, H···H 2.96", "gas's_Bader_charge": 0.0, "from_its_centre_to_the_untouched_film's_nearest_atom_Å": 2.42, "film's_largest_move_Å": "H 0.01", "film's_strain_energy_eV": 0.0, "film's_bonds_changed": "none", "gas's_atoms_from_its_centre_Å": "H 0.27 0.06 -0.26; H -0.27 -0.06 0.26", "film's_atoms_within_4_Å_of_that_centre": "H -0.04 -2.42 0.06; H 0.85 -1.38 2.10; H -1.68 1.69 -1.34; H -1.08 2.18 1.56; H 0.32 2.30 -2.08; H -2.66 -0.29 -1.63; N 0.19 -1.90 2.69; H -2.10 0.34 2.54; H -1.61 -1.27 -2.67; C -2.34 2.36 -0.77; N 0.07 -3.39 0.36; Si 0.16 2.91 1.82; H -2.38 -2.38 0.75; H 3.45 -0.19 -0.40; N 1.34 1.90 2.60; N 0.45 3.50 0.21; C -2.43 -0.54 -2.67; Si -3.39 1.47 0.62; H -0.91 1.63 3.26; C -3.06 0.86 2.37"}}, "cell 4": {"energy_above_the_free_gas_eV": {"r²SCAN+rVV10": -0.17, "rev-vdW-DF2": -0.19, "PBE0-D3(BJ)": -0.2, "r²SCAN": -0.06}, "r²SCAN+rVV10": {"zero-point_energy_above_the_free_gas's_eV": 0.08, "gas's_wavenumbers_per_cm": ["soft", 140, 290, 350, 500, 4270], "gas's_bonds_Å": [0.751], "nearest_contacts_Å": "H···H 2.15, H···H 2.30, H···H 2.51, H···N 2.74, H···H 2.79, H···H 2.83", "gas's_Bader_charge": -0.01, "from_its_centre_to_the_untouched_film's_nearest_atom_Å": 2.16, "film's_largest_move_Å": "H 0.02", "film's_strain_energy_eV": 0.0, "film's_bonds_changed": "none", "gas's_atoms_from_its_centre_Å": "H -0.01 0.18 -0.33; H 0.01 -0.18 0.33", "film's_atoms_within_4_Å_of_that_centre": "H 1.61 -1.38 -0.46; H -0.47 1.78 1.45; H -2.43 0.83 -0.20; H -0.39 -2.92 -0.21; H 2.43 -0.54 1.66; N 0.13 -1.50 2.73; N -1.02 1.86 2.31; N 2.21 -2.18 -0.66; H -0.80 3.11 -1.14; H 2.80 2.12 -0.27; C -3.14 1.63 -0.44; H -2.66 -2.30 -0.60; C 0.10 -3.55 0.54; H 3.43 0.86 1.36; H -0.03 0.61 -3.76; H 0.75 -3.07 -2.21; H 1.95 -0.64 -3.27; Si -1.22 -0.73 3.60; C 3.47 -0.19 1.70; N -2.78 -0.88 2.60; Si 1.96 -3.43 0.50"}}, "cell 5": {"energy_above_the_free_gas_eV": {"r²SCAN+rVV10": -0.16, "rev-vdW-DF2": -0.17, "PBE0-D3(BJ)": -0.19, "r²SCAN": -0.06}, "r²SCAN+rVV10": {"zero-point_energy_above_the_free_gas's_eV": 0.07, "gas's_wavenumbers_per_cm": [140, 170, 240, 300, 380, 4290], "gas's_bonds_Å": [0.75], "nearest_contacts_Å": "H···H 2.51, H···H 2.59, H···H 2.66, H···H 2.68, H···N 2.77, H···H 2.83", "gas's_Bader_charge": -0.01, "from_its_centre_to_the_untouched_film's_nearest_atom_Å": 2.6, "film's_largest_move_Å": "H 0.01", "film's_strain_energy_eV": 0.0, "film's_bonds_changed": "none", "gas's_atoms_from_its_centre_Å": "H 0.15 0.20 0.28; H -0.15 -0.20 -0.28", "film's_atoms_within_4_Å_of_that_centre": "H -1.61 -0.07 2.04; H -0.56 -2.37 1.09; H -1.27 2.32 -0.47; H 2.62 -0.40 1.15; H 0.98 -1.50 -2.52; N 0.99 1.37 2.65; N 1.55 2.05 -1.95; C -1.11 2.74 -1.47; N -1.44 -0.12 3.05; N -0.53 0.39 -3.34; C -1.34 -3.13 0.95; H -2.29 -2.57 0.97; Si 0.26 0.04 3.57; Si -1.73 1.54 -2.76; Si 0.58 3.42 -1.43; Si 1.01 1.33 -3.39; C 3.24 -0.29 2.04; N -0.98 3.49 1.67"}}}, "notes_on_the_results": {"doubts": ["The gas broke up or bonded to the film in 28 of the learned potential's 980 relaxations to a site. Those runs are left out. Many starts force it into tight places, so that share isn't a likelihood. Such a reaction could hold it more tightly, or carry it through in another form."]}, "run_times": ["r²SCAN+rVV10 relaxation and vibrations of the free gas, in VASP (2 atoms): 198 s on 16 vCPUs (AMD EPYC).", "single points in r²SCAN+rVV10, then rev-vdW-DF2, then r²SCAN, then PBE0-D3(BJ), in VASP, 16 runs (2 to 134 atoms): 162 to 1,603 s each on 16 vCPUs (AMD EPYC, Intel Xeon).", "r²SCAN+rVV10 relaxation of the film alone, in VASP, 6 runs (132 atoms): 201 to 448 s each on 16 vCPUs (AMD EPYC).", "the search for sites and paths with the learned potential PET-MAD-S 1.6, 5 runs (134 atoms): 2,107 to 6,328 s each on 16 vCPUs (AMD EPYC, Intel Xeon).", "r²SCAN+rVV10 relaxation of the gas at a site, in VASP, 19 runs (134 atoms): 138 to 551 s each on 16 vCPUs (AMD EPYC, Intel Xeon).", "r²SCAN+rVV10 search for the saddle at a top, in VASP, 11 runs (134 atoms): 250 to 1,410 s each on 16 vCPUs (AMD EPYC, Intel Xeon).", "r²SCAN+rVV10 relaxations from both sides of the highest top, in VASP, 5 runs (134 atoms): 698 to 1,426 s each on 16 vCPUs (AMD EPYC, Intel Xeon).", "single points in r²SCAN+rVV10, in VASP, 10 runs (132 atoms): 220 to 328 s each on 16 vCPUs (AMD EPYC, Intel Xeon).", "r²SCAN+rVV10 vibrations of the gas in the held film, in VASP, 10 runs (134 atoms): 474 to 897 s each on 16 vCPUs (AMD EPYC, Intel Xeon)."]}